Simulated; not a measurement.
{"formula": "Mg5Au4Ge", "space_group": "P4/mmm", "property": "Mössbauer parameters", "of": {"nucleus": "197Au"}, "method": {"name": "r²SCAN", "program": "dft", "known_error": "Those of linear gold(I) were 11 to 38% too small, and those of square-planar gold(III) up to 1.9 mm/s off, most of all where the measured one is near zero."}, "notes": ["Spin–orbit coupling is left out, which can move the gradients at and beside Au. In our tests it moved some heavy elements' by next to nothing, and Bi's in Bi₂Se₃ by over half.", "The line was fitted to shifts from −1.47 to +2.45 mm/s, so one outside that range may be further off."], "caution": "Some of these results are doubtful; see the notes after them.", "values": {"sites": {"Au1": {"isomer_shift_mm_per_s": null, "quadrupole_splitting_mm_per_s": -0.07, "Vzz_1e21_V_per_m2": -0.71, "asymmetry": 0, "Vzz_axis": "along c"}, "Au2": {"isomer_shift_mm_per_s": null, "quadrupole_splitting_mm_per_s": 0.37, "Vzz_1e21_V_per_m2": 3.46, "asymmetry": 0, "Vzz_axis": "along c"}}}, "structure": {"cell": {"a": 3.266, "c": 16.677}, "sites": [["Mg", "1a", 0, 0, 0], ["Mg", "2g", 0, 0, 0.1965], ["Mg", "2g", 0, 0, 0.3925], ["Au", "2h", 0.5, 0.5, 0.0981], ["Au", "2h", 0.5, 0.5, 0.2947], ["Ge", "1d", 0.5, 0.5, 0.5]], "relaxed_in": "r²SCAN", "starting_structure": "a calculated one from the Alexandria database"}, "ground_state": {"method": "r²SCAN", "program": "dft", "energy_above_hull_meV_per_atom": 46, "magnetic_order": "none"}, "notes_on_the_results": {"notes": ["The parameters are for atoms at rest. Velocities are for the γ ray of 77.3 keV. The splitting has the sign of eQVzz, for the ground level's tabulated quadrupole moment Q of +547 mb (Stone, IAEA, INDC(NDS)-0833, 2021). A site's number counts its element's sites in the structure's order.", "At Au1 the isomer shift comes out as +4.31 mm/s.", "At Au1, a coarser mesh of k-points changes the quadrupole splitting by 0.01 mm/s.", "At Au2 the isomer shift comes out as +4.48 mm/s.", "By Löwdin's projections in the DFT code, Au1's d orbitals hold 9.83 electrons, and dxy + dx²−y² − (dxz + dyz)/2 − dz² is 0.00, with z along the axis of Vzz; Au2's d orbitals hold 9.83 electrons, and dxy + dx²−y² − (dxz + dyz)/2 − dz² is 0.00, with z along the axis of Vzz. These counts move charge from anions to cations, so they compare only between sites with like neighbours, and to about 0.03 electron. A positive imbalance makes Vzz more positive, but uneven p orbitals, which aren't counted, often outweigh it.", "The isomer shift is against a source in Pt, from the density at the nucleus by a straight line that is fitted to the measured shifts of 12 sites. It misses those by nearly a fifth of their range, so the shift isn't given as a value."]}, "run_times": {"this_property": ["r²SCAN single point with electric field gradients (10 atoms, 2,352 k-points): 2.8 min on 4 vCPUs (Intel Xeon).", "r²SCAN single point with electric field gradients on a coarser k-mesh as a check (10 atoms, 1,176 k-points): 27 s on 4 vCPUs (Intel Xeon).", "r²SCAN single point (10 atoms, 484 k-points): 24 s on 4 vCPUs (AMD EPYC).", "Together these used 14 vCPU-minutes."]}}